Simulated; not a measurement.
{"formula": "YAl7N8", "space_group": "Cm", "property": "electric field gradients and quadrupole couplings", "method": {"name": "r²SCAN", "program": "dft", "known_error": "In our tests on 74 crystals, 83 quadrupole couplings of various elements lay typically 10% from the measured ones, and within 25% four times in five, though small ones can be far off."}, "notes": ["The gradients are for atoms at rest. Vzz is the tensor's principal value of largest size. A coupling is the size of eQVzz/h, for the isotope's tabulated quadrupole moment Q (Stone, IAEA, INDC(NDS)-0833, 2021). A site's number counts its element's sites in the structure's order.", "The remaining notes are on the crystal's structure and ground state.", "The gap in r²SCAN is typically 20 to 30% too narrow, by our tests."], "values": {"sites": {"Y": {"Vzz_1e21_V_per_m2": -3.58, "asymmetry": 0.14}, "Al1": {"Vzz_1e21_V_per_m2": -0.71, "asymmetry": 0.78, "Vzz_axis": "at 48° to its shortest bond (to N)", "isotope": "27Al", "quadrupole_coupling_size_MHz": 2.51, "highest_NQR_line_MHz": 0.689}, "Al2": {"Vzz_1e21_V_per_m2": 2.07, "asymmetry": 0.07, "Vzz_axis": "at 84° to its shortest bond (to N)", "isotope": "27Al", "quadrupole_coupling_size_MHz": 7.33, "highest_NQR_line_MHz": 2.2}, "Al3": {"Vzz_1e21_V_per_m2": 0.38, "asymmetry": 0.69, "Vzz_axis": "at 59° to its shortest bond (to N)", "isotope": "27Al", "quadrupole_coupling_size_MHz": 1.35, "highest_NQR_line_MHz": 0.377}, "Al4": {"Vzz_1e21_V_per_m2": 1.45, "asymmetry": 0.59, "Vzz_axis": "at 88° to its shortest bond (to N)", "isotope": "27Al", "quadrupole_coupling_size_MHz": 5.15, "highest_NQR_line_MHz": 1.46}, "Al5": {"Vzz_1e21_V_per_m2": 0.8, "asymmetry": 0.8, "Vzz_axis": "at 77° to its shortest bond (to N)", "isotope": "27Al", "quadrupole_coupling_size_MHz": 2.83, "highest_NQR_line_MHz": 0.775}, "N1": {"Vzz_1e21_V_per_m2": -3.56, "asymmetry": 0.11, "isotope": "14N", "quadrupole_coupling_size_MHz": 1.76, "highest_NQR_line_MHz": 1.37}, "N2": {"Vzz_1e21_V_per_m2": -1.17, "asymmetry": 0.22, "isotope": "14N", "quadrupole_coupling_size_MHz": 0.581, "highest_NQR_line_MHz": 0.467}, "N3": {"Vzz_1e21_V_per_m2": 0.65, "asymmetry": 0.64, "isotope": "14N", "quadrupole_coupling_size_MHz": 0.321, "highest_NQR_line_MHz": 0.292}, "N4": {"Vzz_1e21_V_per_m2": -3.74, "asymmetry": 0.08, "isotope": "14N", "quadrupole_coupling_size_MHz": 1.85, "highest_NQR_line_MHz": 1.42}, "N5": {"Vzz_1e21_V_per_m2": -3.49, "asymmetry": 0.28, "isotope": "14N", "quadrupole_coupling_size_MHz": 1.73, "highest_NQR_line_MHz": 1.42}, "N6": {"Vzz_1e21_V_per_m2": -0.82, "asymmetry": 0.76, "isotope": "14N", "quadrupole_coupling_size_MHz": 0.406, "highest_NQR_line_MHz": 0.381}}}, "structure": {"cell": {"a": 10.182, "b": 6.377, "c": 7.505, "beta": 132.21}, "sites": [["Y", "2a", 0, 0, 0], ["Al", "2a", 0.0957, 0, 0.6747], ["Al", "2a", 0.5066, 0, 0.017], ["Al", "2a", 0.5782, 0, 0.6701], ["Al", "4b", 0.2526, 0.2555, 0.5069], ["Al", "4b", 0.3453, 0.2474, 0.1841], ["N", "2a", 0.219, 0, 0.0078], ["N", "2a", 0.285, 0, 0.6752], ["N", "2a", 0.7011, 0, 0.0124], ["N", "2a", 0.7467, 0, 0.6391], ["N", "4b", 0.0348, 0.2706, 0.1953], ["N", "4b", 0.4445, 0.2547, 0.5126]], "relaxed_in": "r²SCAN", "starting_structure": "an ordered model of a disordered alloy, made by putting other elements into a structure from the Materials Project or the Crystallography Open Database and relaxing it with the learned potential PET-OMat"}, "ground_state": {"method": "r²SCAN", "program": "dft", "energy_above_hull_meV_per_atom": 152, "magnetic_order": "none"}, "notes_on_the_results": {"notes": ["By Löwdin's projections, Al2's p orbital along the axis of Vzz holds 0.43 electrons, and the two across it 0.46 each on average; Al4's p orbital along the axis of Vzz holds 0.43 electrons, and the two across it 0.46 each on average; Al5's p orbital along the axis of Vzz holds 0.45 electrons, and the two across it 0.45 each on average. These counts move charge from anions to cations, so they compare only between sites with like neighbours, and to about 0.03 electron. In our tests an imbalance of under 0.2 electron followed the gradient poorly."]}, "run_times": {"this_property": ["r²SCAN single point with electric field gradients (16 atoms, 6×6×6 k-mesh): 7 s on 16 vCPUs (AMD EPYC).", "r²SCAN single point (16 atoms, 6×6×6 k-mesh): 9 s on 16 vCPUs (AMD EPYC).", "Together these used 4.3 vCPU-minutes."]}}